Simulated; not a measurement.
{"formula": "Ti2GeC", "space_group": "P6_3/mmc", "property": "relaxed structure and ground state", "method": {"name": "optB88-vdW", "program": "VASP 6.6.1", "in_general": "The crystal is relaxed with density functional theory in VASP, a plane-wave PAW code, using optB88-vdW, a nonlocal van der Waals functional, with spin. DFT starts from a learned potential's guess (PET-MAD or PET-OMat) where that lies near the starting structure, and from the starting structure too where the guess goes far. A few collinear magnetic orders are tried wherever a moment survives, and the relaxation keeps the starting symmetry unless such an order lowers it. All this is at 0 K, for perfectly ordered crystals, without zero-point energy, spin–orbit coupling or a Hubbard U. VASP gives the energies, forces and stresses, and our own optimiser moves the atoms and the cell, with the stress corrected for the finite cutoff."}, "structure": {"cell": {"a": 3.095, "c": 12.927}, "sites": [["Ti", "4f", "1/3", "2/3", 0.5893], ["Ge", "2c", "1/3", "2/3", 0.25], ["C", "2a", 0, 0, 0]], "relaxed_in": "optB88-vdW", "starting_structure": "a calculated one from the Materials Project", "before_relaxation": {"space_group": "P6_3/mmc", "cell": {"a": 3.087, "c": 12.916}, "sites": [["Ti", "4f", "1/3", "2/3", 0.5893], ["Ge", "2c", "1/3", "2/3", 0.25], ["C", "2a", 0, 0, 0]]}}, "values": {"volume_Å3_per_atom": 13.4, "density_g_per_cm3": 5.59, "formation_energy_eV_per_atom": -0.863, "band_gap_eV": 0.0, "magnetic_order": "none"}, "notes_on_the_results": {"notes": ["Relaxed Ti₂GeC: space group P6_3/mmc, 8 atoms in the primitive cell, 13.40 Å³ per atom, 5.59 g/cm³", "Neighbours: Ti has 3 C at 2.13 Å, 3 Ge at 2.74 Å and 9 Ti (3 at 2.92 and 6 at 3.09 Å). Ge has 6 Ti at 2.74 Å and 6 Ge at 3.09 Å [anticuboctahedron]. C has 6 Ti at 2.13 Å [CTi₆ octahedron, angles 87 to 93°].", "Formation energy: −0.863 eV per atom, from hcp Ti (space group P6_3/mmc), Ge (space group Fd-3m) and graphite (space group P6_3/mmc).", "Magnetism: no moments. No lower state came from starting with parallel spins.", "Band gap (optB88-vdW): none, so it is a metal. The density of states at the Fermi level, averaged over about 0.1 eV, is 0.47 per eV per atom."]}, "run_times": {"this_calculation": ["VASP, optB88-vdW single point, 4 runs (8 atoms): from 33 s (300 k-points, light settings) to 65 s (300 k-points, spin-polarised, light settings) on 16 vCPUs (AMD EPYC), summing to 3.3 min.", "The learned potential PET-OMat, finite-difference Hessian to precondition DFT's relaxation, 2 runs (8 atoms): 10 to 14 s each on 4 vCPUs (AMD EPYC).", "VASP, optB88-vdW relaxation, 2 runs (8 atoms): 2.5 min (300 k-points, 4 steps) and 2.9 min (507 k-points, 3 steps) on 16 vCPUs (AMD EPYC).", "VASP, optB88-vdW single point with band energies (8 atoms, 507 k-points, bands at 114 k-points): 1.8 min on 16 vCPUs (AMD EPYC).", "Together these used 2.8 vCPU-hours."]}}